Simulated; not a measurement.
{"formula": "Cu2PtSi", "space_group": "Imm2", "property": "orbital make-up of the electronic states", "method": {"name": "r²SCAN, with Löwdin's projections of the states", "program": "our DFT code", "known_error": "In our tests on 61 crystals, our DFT code and VASP agreed within 0.05 eV on a centre and 1 point on a share nine times in ten, but another choice of orbitals often changes a share by 10 to 60% of itself, and typically moves a centre by 0.1 eV, or by 0.3 for an early metal's d and 0.7 for a metal's p."}, "notes": ["Our DFT code projects the states on free atoms' orbitals, made orthogonal by Löwdin's method, and our own script averages over energy, so counts and shares are approximate.", "A shell's centre is the mean energy of the middle 80% of its filled states, over all its element's atoms, and its marks are the means around their 10% and 90% points. Its count includes its share of the bonds, so a formally empty shell has one too.", "Energies are from the Fermi level, and states are counted down to −12 eV, or −17 for Si 3p. A shell may have gaps between its marks, so its centre is a mean and needn't be a level. Weight in a distant band can pull a mark far out, and the centre too.", "Densities of states are of both spins, and are converged to about 5%, except beside narrow peaks and in dips. Those at the Fermi level are averaged over about 0.1 eV, so beside a steep edge they take in its tail.", "The rest of the states lies in shells that aren't named, such as most elements' outer s, or in no orbital, as between the atoms. Most metals' empty p shells aren't projected on, so their neighbours' counts and shares take in part of that weight.", "These states are calculated without spin–orbit coupling, which would split Pt 5d."], "values": {"filled_shells": {"Cu 3d": {"electrons_per_atom": 9.7, "centre_eV": -3.31, "lower_mark_eV": -5.2, "upper_mark_eV": -1.9}, "Pt 5d": {"electrons_per_atom": 9.1, "centre_eV": -4.26, "lower_mark_eV": -6.6, "upper_mark_eV": -1.7}, "Si 3p": {"electrons_per_atom": 3.1, "centre_eV": -4.91, "lower_mark_eV": -7.8, "upper_mark_eV": -0.8}}, "states_at_the_fermi_level_per_eV_per_atom": 0.38, "mean_states_per_eV_per_atom_in_ranges_from_the_fermi_level": {"−1.5 to 0 eV": 0.39, "−0.3 to 0 eV": 0.45, "0 to 0.3 eV": 0.3, "0 to 1.5 eV": 0.24}, "shares_at_the_fermi_level_percent": {"Si 3p": 31, "Pt 5d": 23, "Cu 3d": 21, "the rest": 25}, "states_at_the_fermi_level_per_eV_per_atom_of_its_element": {"Cu 3d": 0.16, "Pt 5d": 0.35, "Si 3p": 0.46}}, "structure": {"cell": {"a": 3.663, "b": 3.745, "c": 7.36}, "sites": [["Cu", "2a", 0, 0, 0], ["Cu", "2b", 0, 0.5, 0.2407], ["Pt", "2a", 0, 0, 0.485], ["Si", "2b", 0, 0.5, 0.741]], "relaxed_in": "r²SCAN", "starting_structure": "a calculated one from the Alexandria database"}, "ground_state": {"method": "r²SCAN", "program": "our DFT code", "energy_above_hull_meV_per_atom": 81, "magnetic_order": "none"}, "notes_on_the_results": {"notes": ["Within 1.5 eV of the Fermi level the density of states, per eV and atom and averaged over about 0.1 eV, is highest (0.56) at the lower end of that range. Within 1.5 eV of the Fermi level it is lowest (0.20) at +1.25 eV."]}, "run_times": {"this_property": ["Our DFT code, r²SCAN single point with density of states (4 atoms, 11×11×11 k-mesh, 20×20×20 k-mesh for the density of states): 12 s on 16 vCPUs (AMD EPYC)."]}}